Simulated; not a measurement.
{"series": "Ions by the loss of L from MoCl2L (L neutral), in the gas", "what_changes": "the ligand L", "about": "These values are gathered from the members' own records, and the series may have further members that aren't given here. A pair of members is compared in the methods that have both. The methods disagree on it if two put it in opposite orders, each by more than any stated margin, and it's otherwise too close to tell if one is within that margin. Signs are counted likewise. A percentage is null where the mean size is within the margin. Agreement between methods doesn't show that they're right.", "quantities": [{"quantity": "the threshold at 0 K of dissociative ionisation, in eV", "methods_and_checks": ["A threshold is the least energy that an electron has to bring for the parts at rest, with no barrier or resonance calculated, and a negative one means that the step gives out energy. Single points in PySCF, in a triple-zeta basis with diffuse functions (quadruple zeta for CCSD(T)), on ωB97X-D3(BJ) structures, with a shared spin–orbit shift and, unless the value is vertical, zero-point energy. A member may never have been made. Each ion has the lowest form that any start reached. Other isomers weren't searched for, and may lie lower. The check that follows covers only the members that are marked as within it. On 16 measured thresholds of dissociative ionisation (of halomethanes, three hydrides and three carbonyls), ωB97M-V is off by a mean of 0.25 eV (2.1%), which passes the limit of 3% that was set beforehand, as do its trends."], "members": [{"member": "e⁻ + MoCl2(CO) → MoCl2⁺ + CO + 2 e⁻ (L = CO, carbonyl)", "note": "The methods disagree on the spin of MoCl2(CO): the triplet is lower in B2GP-PLYP-D3(BJ), by up to 0.05 eV. The relaxed MoCl2(CO) is taken as the quintet in every method.", "ωB97M-V": 9.67, "PBE0-D3(BJ)": 9.85, "r²SCAN-D4": 9.83, "B2GP-PLYP-D3(BJ)": 9.64, "CCSD(T)": 9.59}, {"member": "e⁻ + MoCl2(PMe3) → MoCl2⁺ + PMe3 + 2 e⁻ (L = PMe3, trimethylphosphine)", "ωB97M-V": 10.47, "PBE0-D3(BJ)": 10.54, "r²SCAN-D4": 10.32, "B2GP-PLYP-D3(BJ)": 10.49, "CCSD(T)": 10.43}, {"member": "e⁻ + MoCl2(NCMe) → MoCl2⁺ + MeCN + 2 e⁻ (L = NCMe, acetonitrile)", "note": "MoCl2(NCMe) has 1 further Mo–C contact at a bonding distance (1.98 Å).", "ωB97M-V": 10.27, "PBE0-D3(BJ)": 10.43, "r²SCAN-D4": 10.44, "B2GP-PLYP-D3(BJ)": 10.42, "CCSD(T)": 10.34}], "agreement": {"margin": 0.05, "all methods": {"on_each_member's_sign": {"agree": 3, "disagree": 0}, "on_each_pair's_order": {"agree": 2, "disagree": 1}}, "PBE0-D3(BJ) against ωB97M-V": {"on_each_member's_sign": {"agree": 3, "disagree": 0}, "on_each_pair's_order": {"agree": 3, "disagree": 0}, "mean_difference": 0.137, "mean_absolute_difference_as_percent_of_the_mean_size": 1.3, "mean_absolute_difference_in_changes_between_members_as_percent_of_their_mean_size": 13.8}, "r²SCAN-D4 against ωB97M-V": {"on_each_member's_sign": {"agree": 3, "disagree": 0}, "on_each_pair's_order": {"agree": 2, "disagree": 1}, "mean_difference": 0.06, "mean_absolute_difference_as_percent_of_the_mean_size": 1.6, "mean_absolute_difference_in_changes_between_members_as_percent_of_their_mean_size": 40.0}, "B2GP-PLYP-D3(BJ) against ωB97M-V": {"on_each_member's_sign": {"agree": 3, "disagree": 0}, "on_each_pair's_order": {"agree": 3, "disagree": 0}, "mean_difference": 0.0467, "mean_absolute_difference_as_percent_of_the_mean_size": 0.7, "mean_absolute_difference_in_changes_between_members_as_percent_of_their_mean_size": 22.5}, "CCSD(T) against ωB97M-V": {"on_each_member's_sign": {"agree": 3, "disagree": 0}, "on_each_pair's_order": {"agree": 3, "disagree": 0}, "mean_difference": -0.0167, "mean_absolute_difference_as_percent_of_the_mean_size": 0.6, "mean_absolute_difference_in_changes_between_members_as_percent_of_their_mean_size": 18.8}}}, {"quantity": "the threshold at 0 K of dissociative attachment, with the electron on what remains, in eV", "methods_and_checks": ["A threshold is the least energy that an electron has to bring for the parts at rest, with no barrier or resonance calculated, and a negative one means that the step gives out energy. Single points in PySCF, in a triple-zeta basis with diffuse functions (quadruple zeta for CCSD(T)), on ωB97X-D3(BJ) structures, with a shared spin–orbit shift and, unless the value is vertical, zero-point energy. A member may never have been made. Each ion has the lowest form that any start reached. Other isomers weren't searched for, and may lie lower. Thresholds of attachment aren't checked against measurements."], "members": [{"member": "e⁻ + MoCl2(CO) → MoCl2⁻ + CO (L = CO, carbonyl)", "note": "The methods disagree on the spin of MoCl2(CO): the triplet is lower in B2GP-PLYP-D3(BJ), by up to 0.05 eV. The relaxed MoCl2(CO) is taken as the quintet in every method.", "ωB97M-V": -1.38, "PBE0-D3(BJ)": -1.17, "r²SCAN-D4": -1.03, "B2GP-PLYP-D3(BJ)": -1.28, "CCSD(T)": -1.48}, {"member": "e⁻ + MoCl2(PMe3) → MoCl2⁻ + PMe3 (L = PMe3, trimethylphosphine)", "ωB97M-V": -0.57, "PBE0-D3(BJ)": -0.48, "r²SCAN-D4": -0.54, "B2GP-PLYP-D3(BJ)": -0.43, "CCSD(T)": -0.64}, {"member": "e⁻ + MoCl2(NCMe) → MoCl2⁻ + MeCN (L = NCMe, acetonitrile)", "note": "MoCl2(NCMe) has 1 further Mo–C contact at a bonding distance (1.98 Å).", "ωB97M-V": -0.78, "PBE0-D3(BJ)": -0.58, "r²SCAN-D4": -0.42, "B2GP-PLYP-D3(BJ)": -0.5, "CCSD(T)": -0.72}], "agreement": {"margin": 0.05, "all methods": {"on_each_member's_sign": {"agree": 3, "disagree": 0}, "on_each_pair's_order": {"agree": 2, "disagree": 1}}, "PBE0-D3(BJ) against ωB97M-V": {"on_each_member's_sign": {"agree": 3, "disagree": 0}, "on_each_pair's_order": {"agree": 3, "disagree": 0}, "mean_difference": 0.167, "mean_absolute_difference_as_percent_of_the_mean_size": 18.3, "mean_absolute_difference_in_changes_between_members_as_percent_of_their_mean_size": 14.8}, "r²SCAN-D4 against ωB97M-V": {"on_each_member's_sign": {"agree": 3, "disagree": 0}, "on_each_pair's_order": {"agree": 2, "disagree": 1}, "mean_difference": 0.247, "mean_absolute_difference_as_percent_of_the_mean_size": 27.1, "mean_absolute_difference_in_changes_between_members_as_percent_of_their_mean_size": 40.7}, "B2GP-PLYP-D3(BJ) against ωB97M-V": {"on_each_member's_sign": {"agree": 3, "disagree": 0}, "on_each_pair's_order": {"agree": 3, "disagree": 0}, "mean_difference": 0.173, "mean_absolute_difference_as_percent_of_the_mean_size": 19.0, "mean_absolute_difference_in_changes_between_members_as_percent_of_their_mean_size": 22.2}, "CCSD(T) against ωB97M-V": {"on_each_member's_sign": {"agree": 3, "disagree": 0}, "on_each_pair's_order": {"agree": 3, "disagree": 0}, "mean_difference": -0.0367, "mean_absolute_difference_as_percent_of_the_mean_size": 8.4, "mean_absolute_difference_in_changes_between_members_as_percent_of_their_mean_size": 19.8}}}]}